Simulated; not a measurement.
{"formula": "Rb3K2PuO6", "space_group": "C2/m", "property": "lattice thermal conductivity", "of": {"temperature_K": 300}, "method": {"name": "harmonic phonons by finite displacements in r²SCAN", "program": "Our DFT code for the forces and phonopy 4.13 for the interpolation, with our own scripts for the force constants and sums", "known_error": "In our tests of r²SCAN, 11 of 136 crystals with a measured structure had an imaginary mode, and in 7 crystals whose lowest mode was at 20i to 73i cm⁻¹, VASP's lay within 9 cm⁻¹ of it."}, "notes": ["The vibrations are calculated without spin–orbit coupling, which can shift them with such heavy atoms.", "We haven't tested the vibrations of any compound of Np, Pu, Am or Cm against measurement.", "The remaining notes are on the crystal's structure and ground state.", "A partly filled 5f shell has several states in r²SCAN, and a calculation can end in one that is up to 0.1 eV per atom above the lowest, with another gap and another ranking of the magnetic orders.", "r²SCAN puts the filled 5f levels of plutonium too high and the empty ones too low, so the real gap may be much wider than r²SCAN's, as it was by 1.5 to 2 eV in our tests of three dioxides.", "With spin–orbit coupling a gap in r²SCAN is usually too narrow, so it needn't be nearer the real one than the gap without.", "r²SCAN can choose the wrong magnetic order, or give one to a crystal that really has none."], "caution": "Some of these results are doubtful; see the notes after them.", "values": {"conductivity_W_per_m_K": null}, "structure": {"cell": {"a": 6.551, "b": 11.216, "c": 6.582, "beta": 109.2}, "sites": [["Rb", "2a", 0, 0, 0], ["Rb", "4g", 0, 0.3257, 0], ["K", "4h", 0, 0.1656, 0.5], ["Pu", "2d", 0, 0.5, 0.5], ["O", "4i", 0.3133, 0, 0.691], ["O", "8j", 0.1895, 0.3726, 0.6878]], "relaxed_in": "r²SCAN", "starting_structure": "a calculated one from the Alexandria database"}, "ground_state": {"method": "r²SCAN", "program": "our DFT code", "energy_above_hull_meV_per_atom": 0, "magnetic_order": "ferromagnetic", "kind_of_order_is_decided_in_this_method": false}, "notes_on_the_results": {"notes": ["No conductivity was calculated, since the Boltzmann equation needs every phonon to be real.", "There are imaginary modes at 2 of the 6 wavevectors that were calculated. The lowest calculated mode is 10i cm⁻¹ at Γ. It has 83% of its kinetic energy on Rb and 11% on Pu. Rb moves furthest. So the crystal would probably distort at 0 K, unless zero-point motion prevents it. Heat can make such a structure stable, which harmonic phonons can't show.", "The remaining notes are on the crystal's structure and ground state.", "The ground state's moments on plutonium are the spins alone, without the orbital moments that spin–orbit coupling brings. The real moments on plutonium, and their order, may be quite different, or they may vanish.", "The magnetic order is undecided, since the lowest states are too close to rank with confidence."]}, "run_times": {"this_property": ["Our DFT code, r²SCAN single point, 99 runs (spin-polarised): from 17 s (12 atoms, 128 k-points) to 4.0 min (24 atoms, 64 k-points) on 16 vCPUs, summing to 2.4 h.", "Our DFT code, PBEsol+U single point, 4 runs (12 atoms, spin-polarised): from 11 s (3×3×3 k-mesh, light settings) to 25 s (36 k-points) on 4 vCPUs (Intel Xeon), summing to 74 s.", "Our DFT code, PBEsol+U single point (12 atoms, 192 k-points, spin-polarised): 21 s on 16 vCPUs (Intel Xeon).", "Our DFT code, PBEsol+U search for the lowest filling of the orbitals, 2 runs (12 atoms, 18 k-points, spin-polarised, light settings): 10 to 89 s each on 4 vCPUs (Intel Xeon).", "Our DFT code, PBEsol+U relaxation (12 atoms, 36 k-points, spin-polarised, 5 steps): 1.7 min on 4 vCPUs (Intel Xeon).", "Our DFT code, PBEsol+U single point with band energies, 2 runs (12 atoms, 192 k-points, spin-polarised): 17 s (bands at 108 k-points) and 18 s (bands at 112 k-points) on 16 vCPUs (AMD EPYC).", "Our DFT code, PBEsol+U DFPT permittivity and Born charges with their ground state (12 atoms, 64 k-points, 64-point k-mesh for the field's response in a reduced basis, 160-point k-mesh for the sum of the electric susceptibility, spin-polarised): 86 s on 16 vCPUs (AMD EPYC).", "phonopy, phonon spectrum and thermal properties from given force constants (12 atoms): 3 s on 4 vCPUs (AMD EPYC).", "phonopy, phonon density of states from given force constants (12 atoms): 2 s on 4 vCPUs (AMD EPYC).", "Together these used 40 vCPU-hours."]}}